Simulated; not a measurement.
{"formula": "C5H7N5O2S", "space_group": "P2_1/c", "property": "Bader charges", "method": {"name": "r²SCAN+rVV10, with Bader's analysis of the density", "program": "our DFT code", "known_error": "In our tests on over 100 crystals, our DFT code's and VASP's mean charges of an element differed by 0.01 e in the median, and by about 0.3 e at most, in perchlorates, where our DFT code's match a calculation with all the electrons."}, "notes": ["Sites are numbered by element in the order of the structure's list, and are given only where an element's atoms differ by 0.05 e or more.", "A Bader charge is not an oxidation state: in a salt it's usually smaller, and in an alloy it also counts how the atoms share the space.", "Our own script averages the atoms' charges, and gives any maximum of the density on a bond between two like atoms of a non-metal or metalloid to those atoms.", "The remaining notes are on the crystal's structure and ground state.", "In a crystal of molecules, the gap in r²SCAN+rVV10 was typically 35 to 45% narrower than by G₀W₀ in our tests."], "structure": {"cell": {"a": 7.983, "b": 9.938, "c": 10.564, "beta": 100.34}, "sites": [["C", "4e", 0.0351, 0.0322, 0.2325], ["C", "4e", 0.0773, 0.0596, 0.8277], ["C", "4e", 0.1579, 0.607, 0.607], ["C", "4e", 0.2264, 0.7133, 0.9583], ["C", "4e", 0.291, 0.6672, 0.5428], ["H", "4e", 0.0272, 0.1124, 0.3], ["H", "4e", 0.1274, 0.743, 0.878], ["H", "4e", 0.1732, 0.6364, 0.0128], ["H", "4e", 0.2097, 0.0708, 0.821], ["H", "4e", 0.3318, 0.6691, 0.9196], ["H", "4e", 0.3416, 0.5894, 0.4864], ["H", "4e", 0.399, 0.6972, 0.6159], ["O", "4e", 0.3387, 0.1815, 0.3296], ["O", "4e", 0.4928, 0.5085, 0.2647], ["N", "4e", 0.0008, 0.1445, 0.9042], ["N", "4e", 0.1882, 0.0015, 0.1922], ["N", "4e", 0.1987, 0.1185, 0.5637], ["N", "4e", 0.2743, 0.2135, 0.5828], ["N", "4e", 0.3662, 0.1842, 0.0927], ["S", "4e", 0.3636, 0.0949, 0.2268]], "relaxed_in": "r²SCAN+rVV10", "starting_structure": "a measured one from the Crystallography Open Database"}, "values": {"mean_charges_e": {"C": 0.36, "H": 0.06, "O": -1.36, "N": -0.63, "S": 3.63}, "charges_of_unlike_sites_e": {"C1": 0.28, "C2": 0.45, "C3": 1.03, "C4": 0.0, "C5": 0.05, "H1": 0.15, "H2": 0.02, "H3": 0.03, "H4": 0.11, "H5": 0.01, "H6": 0.04, "H7": 0.06, "N1": -1.25, "N2": -1.45, "N3": 0.22, "N4": -0.13, "N5": -0.54}, "mean_basin_volumes_Å3": {"C": 9.2, "H": 6.5, "O": 18.3, "N": 13.6, "S": 4.7}}, "ground_state": {"method": "r²SCAN+rVV10", "program": "our DFT code", "energy_above_hull_meV_per_atom": 360, "magnetic_order": "none"}, "notes_on_the_results": {"notes": ["The basins leave out 3% of the cell, where the density is under 0.001 electrons per bohr³."]}, "run_times": {"this_property": ["Our DFT code, r²SCAN+rVV10 single point with Bader charges (80 atoms, 54 k-points): 83 s on 16 vCPUs (Intel Xeon)."]}}